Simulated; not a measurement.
{"formula": "Sc3MgN", "space_group": "P2/m", "property": "orbital make-up of the electronic states", "method": {"name": "r²SCAN, with Löwdin's projections of the states", "program": "our DFT code", "known_error": "In our tests on 61 crystals, our DFT code and VASP agreed within 0.05 eV on a centre and 1 point on a share nine times in ten, but another choice of orbitals often changes a share by 10 to 60% of itself, and typically moves a centre by 0.1 eV, or by 0.3 for an early metal's d and 0.7 for a metal's p."}, "notes": ["Our DFT code projects the states on free atoms' orbitals, made orthogonal by Löwdin's method, and our own script averages over energy, so counts and shares are approximate."], "caution": "The crystal's structure or ground state is in some doubt; see the notes after the results.", "values": {"filled_shells": null, "shares_at_the_fermi_level_percent": null}, "structure": {"cell": {"a": 5.552, "b": 3.236, "c": 10.605, "beta": 89.64}, "sites": [["Sc", "2m", 0.3162, 0, 0.619], ["Sc", "2m", 0.335, 0, 0.1178], ["Sc", "2n", 0.1703, 0.5, 0.887], ["Mg", "2n", 0.1823, 0.5, 0.3704], ["N", "1a", 0, 0, 0], ["N", "1e", 0.5, 0.5, 0]], "relaxed_in": "r²SCAN", "starting_structure": "a calculated one from the Alexandria database"}, "ground_state": {"method": "r²SCAN", "program": "our DFT code", "energy_above_hull_meV_per_atom": 60, "magnetic_order": "ferrimagnetic", "kind_of_order_is_decided_in_this_method": false}, "notes_on_the_results": {"notes": ["A run for this analysis departs from the ground state's: a moment differs by 0.35 μB. So one of the two isn't converged, or they are in different states. For that reason its figures, which follow, don't count as the crystal's values. Filled states per atom, of the shells that this analysis covers, with their centre, and in brackets their mean energies around the 10% and the 90% mark: Sc 3d, 1.8 electrons at −1.51 eV (−4.44 to −0.14); N 2p, 4.2 electrons at −4.18 eV (−5.14 to −3.34). Energies are from the Fermi level, and states are counted down to −12 eV. A shell may have gaps between its marks, and a little weight in a distant band can pull either one far out. The d shell of Sc is wide enough to take in part of its neighbours' states, so its count can be too high.", "A run for this analysis departs from the ground state's: a moment differs by 0.35 μB. So one of the two isn't converged, or they are in different states. For that reason its figures, which follow, don't count as the crystal's values. States at the Fermi level, per eV and per atom of each element: Sc 3d 0.914 and N 2p 0.049. So the states there are 81% Sc 3d, 1% N 2p and 17% in other orbitals. The d shell of Sc is wide enough to take in part of its neighbours' states, so its share can be too high. All the states, of both spins, per eV and atom: 0.677 at the Fermi level. Below it they average 0.955 over 0.3 eV and 0.670 over 1.5 eV, and above it 0.861 and 0.803. Within 1.5 eV of the Fermi level, and averaged over about 0.1 eV, that density is highest (1.06) at +1.40 eV. It is lowest (0.30) at the lower end of that range.", "The remaining notes are on the crystal's structure and ground state.", "The crystal's relaxation moved far from the starting structure.", "The crystal lies 60 meV per atom above another structure of this formula, one from Alexandria in space group Pm-3m.", "The magnetic order is undecided, since the lowest states are too close to rank with confidence. DFT often gives a metal weak moments that the real one lacks, so this one's may not be real."]}, "run_times": {"this_property": ["Our DFT code, r²SCAN single point with density of states, 4 runs (10 atoms, 1,680-point k-mesh for the density of states, spin-polarised): from 90 s (308 k-points) to 3.6 min (850 k-points) on 16 vCPUs (AMD EPYC), summing to 10 min."]}}